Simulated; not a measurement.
{"property": "formation energy of a vacancy, by several methods", "host": "LiBr", "host_structure": "rock-salt", "defect": "neutral vacancy of Br", "charge": 0, "unpaired_electrons": 1, "definition": "The energy to take one atom of Br out of the crystal and into half a free Br₂ molecule, which each method calculates in a box of 11 Å at Γ, with no empirical correction. The vacancy was relaxed from one slightly shaken start, and no other form or spin was sought. The neutral state needn't be the stable one.", "in_every_method": "The structures are r²SCAN's, in fixed supercells on the host's r²SCAN lattice, and the other methods' values are at those. A method shares the doubts of those that it builds on. There is no zero-point, thermal or spin–orbit term, and the two functionals have no added dispersion term. The number of unpaired electrons is held.", "check_against_measurements": "The measured energies are few and unsure, and were converted to these references. Those of O vacancies are in MgO, SrO, BaO, Cu₂O and ThO₂, where ThO₂'s is of an ionised vacancy, and the methods agree far better with each other than with MgO's, BaO's and ThO₂'s. Those of F centres are in CsCl, CsBr and CsI.", "methods": [{"method": "r²SCAN", "program": "dft", "how": "Plane-wave PAW DFT at 520 eV, in 216 sites. The structures were relaxed with Γ alone, and the value is from single points with one mean-value k-point.", "known_error": "It missed 5 measured O vacancies by 0.98 eV on average (at worst 1.89 too low), and 3 F centres by 0.27.", "formation_energy_eV": 4.57}, {"method": "HSE06", "program": "dft", "how": "r²SCAN's value, plus the change from r²SCAN to HSE06 in self-consistent single points, in 64 sites at 520 eV with one mean-value k-point.", "known_error": "It missed 5 measured O vacancies by 1.25 eV on average (at worst 2.31 too low), and 3 F centres by 0.53.", "formation_energy_eV": 4.3}, {"method": "RPA+ on r²SCAN's orbitals", "program": "dft", "how": "r²SCAN's value, plus the change from r²SCAN to exact exchange with random-phase correlation and a local short-range correction, evaluated once on r²SCAN's orbitals. That is for the whole cell of 64 sites at 500 eV, without the cores' correlation, at the one k-point (½, ½, 0).", "known_error": "It missed 5 measured O vacancies by 0.90 eV on average (at worst 1.82 too low), and 3 F centres by 0.13.", "formation_energy_eV": 4.73, "each_run_with_its_scf": ["4.7 minutes on 32 vCPUs, with 13 GiB", "6.5 minutes on 32 vCPUs, with 15 GiB", "0.3 minutes on 32 vCPUs, with 3 GiB"]}, {"method": "RPA+ on HSE06's orbitals", "program": "dft", "how": "HSE06's value, plus the change from HSE06 to exact exchange with random-phase correlation and a local short-range correction, evaluated once on HSE06's orbitals. That is for the whole cell of 64 sites at 500 eV, without the cores' correlation, at the one k-point (½, ½, 0).", "known_error": "It missed 5 measured O vacancies by 0.86 eV on average (at worst 1.76 too low), and 3 F centres by 0.12.", "formation_energy_eV": 4.74, "each_run_with_its_scf": ["5.5 minutes on 32 vCPUs, with 16 GiB", "9.8 minutes on 32 vCPUs, with 20 GiB", "0.5 minutes on 32 vCPUs, with 3 GiB"]}, {"method": "CCSD(T) embedded in RPA+", "program": "dft", "how": "The value in RPA+ on HSE06's orbitals, plus the change when coupled cluster with singles, doubles and perturbative triples replaces it for 20 electrons on and around 1 Br and 6 Li in the perfect crystal, and for the same region with its defect, in the same cell and at the same k-point. It keeps about 8 to 11 virtual natural orbitals for each occupied one, with an MP2 correction for more. The rest of the crystal stays in RPA+. The molecule is wholly in CCSD(T).", "known_error": "It missed 5 measured O vacancies by 0.84 eV on average (at worst 1.71 too low), and 3 F centres by 0.05. More virtual orbitals raised MgO's by 0.03 eV, but a Schottky pair's in NaCl by 0.27. No larger region was tried, and it could move a value by tenths of an eV.", "formation_energy_eV": 4.82, "each_run_with_its_scf_and_rpa": ["10.4 minutes on 32 vCPUs, with 20 GiB", "14.4 minutes on 32 vCPUs, with 27 GiB", "0.5 minutes on 32 vCPUs, with 3 GiB", "1.2 minutes on 32 vCPUs, with 6 GiB"]}], "warnings_in_those_runs": {"correlation_precision": "With these settings, the correlated method runs partly below double precision."}, "structures": {"about": "r²SCAN's places in the smaller cell, in Å, of the atoms near the change, in the perfect crystal and then with each defect. A star marks CCSD(T)'s region.", "unit_cell_ang": [[5.48, 0.0, 0.0], [0.0, 5.48, 0.0], [0.0, 0.0, 5.48]], "supercell_ang": [[10.96, 0.0, 0.0], [0.0, 10.96, 0.0], [0.0, 0.0, 10.96]], "atoms": ["Br* 0.00 0.00 0.00 → absent", "Li* 0.00 0.00 -2.74 → 0.00 0.00 -2.69", "Li* -2.74 0.00 0.00 → -2.69 0.00 0.00", "Li* 0.00 2.74 0.00 → 0.00 2.69 0.00", "Li* 0.00 -2.74 0.00 → 0.00 -2.69 0.00", "Li* 2.74 0.00 0.00 → 2.69 0.00 0.00", "Li* 0.00 0.00 2.74 → 0.00 0.00 2.69"]}, "run_times": ["r²SCAN relaxation of the crystal, in the DFT code (8 atoms): 10 s on 16 vCPUs (AMD EPYC).", "r²SCAN relaxation, in the DFT code, 3 runs (2 to 215 atoms): 6 to 47 s each on 16 vCPUs (AMD EPYC).", "r²SCAN single point, in the DFT code, 5 runs (2 to 216 atoms): 5 to 70 s each on 16 vCPUs (AMD EPYC).", "HSE06 single point, in the DFT code, 3 runs (2 to 64 atoms): 7 to 58 s each on 16 vCPUs (AMD EPYC).", "RPA+ single point on r²SCAN's orbitals, in the DFT code, 2 runs (63 to 64 atoms): 282 to 394 s each on 32 vCPUs (AMD EPYC).", "RPA+ single point, in the DFT code, 2 runs (2 atoms): 21 to 33 s each on 32 vCPUs (Intel Xeon).", "RPA+ single point on HSE06's orbitals, in the DFT code, 2 runs (63 to 64 atoms): 331 to 589 s each on 32 vCPUs (AMD EPYC).", "CCSD(T) within RPA+ single point on HSE06's orbitals, in the DFT code, 2 runs (63 to 64 atoms): 627 to 868 s each on 32 vCPUs (AMD EPYC).", "CCSD(T) within RPA+ single point, in the DFT code (2 atoms): 72 s on 32 vCPUs (Intel Xeon)."]}